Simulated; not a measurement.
{"formula": "Ba5Au4Zn", "space_group": "P4/mmm", "property": "electric field gradients and quadrupole couplings", "method": {"name": "r²SCAN", "program": "dft", "known_error": "These runs use's own PAW data, which differ from the ground state's."}, "notes": ["The gradients are for atoms at rest. Vzz is the tensor's principal value of largest size. A coupling is the size of eQVzz/h, for the isotope's tabulated quadrupole moment Q (Stone, IAEA, INDC(NDS)-0833, 2021). A site's number counts its element's sites in the structure's order.", "Spin–orbit coupling is left out, which can move the gradients at and beside Au. In our tests it moved some heavy elements' by next to nothing, and Bi's in Bi₂Se₃ by over half."], "caution": "Some of these results are doubtful; see the notes after them.", "structure": {"cell": {"a": 4.002, "c": 20.051}, "sites": [["Ba", "1a", 0, 0, 0], ["Ba", "2g", 0, 0, 0.1986], ["Ba", "2g", 0, 0, 0.3962], ["Au", "2h", 0.5, 0.5, 0.0993], ["Au", "2h", 0.5, 0.5, 0.2978], ["Zn", "1d", 0.5, 0.5, 0.5]], "relaxed_in": "r²SCAN", "starting_structure": "a calculated one from the Alexandria database"}, "values": {"sites": {"Ba1": {"Vzz_1e21_V_per_m2": 0.03}, "Ba2": {"Vzz_1e21_V_per_m2": 1.07, "asymmetry": 0.0, "isotope": "137Ba", "quadrupole_coupling_size_MHz": 6.1, "highest_NQR_line_MHz": 3.05}, "Ba3": {"Vzz_1e21_V_per_m2": -0.79, "asymmetry": 0.0, "isotope": "137Ba", "quadrupole_coupling_size_MHz": 4.49, "highest_NQR_line_MHz": 2.25}, "Au1": {"Vzz_1e21_V_per_m2": 1.2, "asymmetry": 0.0, "Vzz_axis": "along c", "isotope": "197Au", "quadrupole_coupling_size_MHz": 15.9, "highest_NQR_line_MHz": 7.94}, "Au2": {"Vzz_1e21_V_per_m2": -5.22, "asymmetry": 0.0, "Vzz_axis": "along c", "isotope": "197Au", "quadrupole_coupling_size_MHz": 69.1, "highest_NQR_line_MHz": 34.5}, "Zn": {"Vzz_1e21_V_per_m2": 1.24, "asymmetry": 0.0, "isotope": "67Zn", "quadrupole_coupling_size_MHz": 3.65, "highest_NQR_line_MHz": 1.09}}}, "ground_state": {"method": "r²SCAN", "program": "dft", "energy_above_hull_meV_per_atom": 36, "magnetic_order": "none"}, "notes_on_the_results": {"notes": ["At Au1, a coarser mesh of k-points changes the gradient by 23%.", "By Löwdin's projections in the DFT code, Au1's d orbitals hold 9.72 electrons, and dxy + dx²−y² − (dxz + dyz)/2 − dz² is 0.00, with z along the axis of Vzz; Au2's d orbitals hold 9.72 electrons, and dxy + dx²−y² − (dxz + dyz)/2 − dz² is 0.00, with z along the axis of Vzz. These counts move charge from anions to cations, so they compare only between sites with like neighbours, and to about 0.03 electron. A positive imbalance makes Vzz more positive, but uneven p orbitals, which aren't counted, often outweigh it.", "The gradient at Au1 and Au2 is less sure than the known error says. Those of linear gold(I) were 11 to 38% too small, and those of square-planar gold(III) up to 1.9 mm/s off, most of all where the measured one is near zero.", "At Ba1, Ba2, Ba3 and Zn, a coarser mesh of k-points may change the gradient by up to a quarter, or by 0.04 × 10²¹ V/m² where it is small.", "At Ba1 the asymmetry comes out as 0.00, and 137Ba's coupling and highest NQR line as 0.199 and 0.099 MHz. Only Vzz is given as a value, and it shows only that the gradient is near zero, since in a metal so small a one may be mostly the k-mesh's noise."]}, "run_times": {"this_property": ["r²SCAN single point with electric field gradients (10 atoms, 1,200 k-points): 1.8 min on 4 vCPUs (Intel Xeon).", "r²SCAN single point with electric field gradients on a coarser k-mesh as a check (10 atoms, 576 k-points): 26 s on 4 vCPUs (Intel Xeon).", "r²SCAN single point (10 atoms, 288 k-points): 41 s on 4 vCPUs (AMD EPYC).", "Together these used 12 vCPU-minutes."]}}